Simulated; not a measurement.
{"formula": "Sr2PdPt3Ga4", "space_group": "P-4m2", "property": "Bader charges", "method": {"name": "r²SCAN, with Bader's analysis of the density", "program": "our DFT code", "known_error": "In our tests on over 100 crystals, our DFT code's and VASP's mean charges of an element differed by 0.01 e in the median, and by about 0.3 e at most, in perchlorates, where our DFT code's match a calculation with all the electrons."}, "notes": ["Sites are numbered by element in the order of the structure's list, and are given only where an element's atoms differ by 0.05 e or more.", "A Bader charge is not an oxidation state: in a salt it's usually smaller, and in an alloy it also counts how the atoms share the space.", "Our own script averages the atoms' charges, and gives any maximum of the density on a bond between two like atoms of a non-metal or metalloid to those atoms.", "Electrons between the atoms, as in an electride, count as an atom's unless the density has a maximum there.", "The values leave out spin–orbit coupling."], "structure": {"cell": {"a": 4.427, "c": 10.097}, "sites": [["Sr", "2g", 0, 0.5, 0.2472], ["Pd", "1a", 0, 0, 0], ["Pt", "1b", 0.5, 0.5, 0], ["Pt", "2g", 0, 0.5, 0.6283], ["Ga", "1c", 0.5, 0.5, 0.5], ["Ga", "1d", 0, 0, 0.5], ["Ga", "2g", 0, 0.5, 0.8779]], "relaxed_in": "r²SCAN", "starting_structure": "a calculated one from the Alexandria database"}, "values": {"mean_charges_e": {"Sr": 1.44, "Pd": -0.62, "Pt": -1.34, "Ga": 0.44}, "charges_of_unlike_sites_e": {"Pt1": -1.13, "Pt2": -1.45, "Ga1": 0.47, "Ga2": 0.47, "Ga3": 0.42}, "mean_basin_volumes_Å3": {"Sr": 17.9, "Pd": 21.1, "Pt": 26.7, "Ga": 15.2}}, "ground_state": {"method": "r²SCAN", "program": "our DFT code", "energy_above_hull_meV_per_atom": 0, "magnetic_order": "none"}, "run_times": {"this_property": ["Our DFT code, r²SCAN single point with Bader charges (10 atoms, 432 k-points): 44 s on 4 vCPUs (AMD EPYC)."]}}